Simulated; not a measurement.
{"formula": "BaTe2O6", "space_group": "Cmcm", "property": "infrared spectrum", "method": {"name": "r²SCAN, from the harmonic vibrations at Γ and the Born charges", "program": "dft", "known_error": "In our tests of r²SCAN on 200 measured infrared and Raman lines of 41 crystals, half of the frequencies were within 1.6% and nine in ten within 7%, soft ones worst, but no intensity was compared with a measurement."}, "notes": ["By symmetry, the optical modes are 7Ag + 7B1g + 3B2g + 7B3g, seen in Raman spectra alone; 8B1u + 8B2u + 7B3u, seen in infrared spectra alone; and 4Au, seen in neither.", "The lines are at their harmonic, transverse frequencies. Stability away from Γ wasn't calculated. Intensities are areas, averaged over directions and for a mole of the formula as it's written. A relative one has the largest as 100, and is null where symmetry forbids the line. Brackets give the direction of the field that is absorbed. Only the main shares of the kinetic energy are given. A line with no motion named may still stretch bonds.", "The values leave out spin–orbit coupling.", "The remaining notes are on the crystal's structure and ground state.", "The gap in r²SCAN is typically 20 to 30% too narrow, by our tests."], "structure": {"cell": {"a": 5.597, "b": 12.872, "c": 7.363}, "sites": [["Ba", "4c", 0, 0.2796, 0.25], ["Te", "4a", 0, 0, 0], ["Te", "4c", 0, 0.5852, 0.25], ["O", "4c", 0, 0.7272, 0.25], ["O", "4c", 0, 0.953, 0.25], ["O", "16h", 0.2362, 0.1051, 0.0449]], "relaxed_in": "r²SCAN", "starting_structure": "a calculated one from the Materials Project"}, "values": {"infrared_active_lines": 23, "strongest_line_cm-1": 289, "its_intensity_km_per_mol": 1611, "total_intensity_km_per_mol": 7618, "highest_polar_longitudinal_frequency_cm-1": 800, "lines": [{"frequency_cm-1": 46, "symmetry": "B1u (∥ c)", "relative_intensity": 6, "raman_active": false, "kinetic_energy": "Ba 70%, Te 18%"}, {"frequency_cm-1": 55, "symmetry": "B3g", "relative_intensity": null, "raman_active": true, "kinetic_energy": "Ba 95%"}, {"frequency_cm-1": 60, "symmetry": "B1g", "relative_intensity": null, "raman_active": true, "kinetic_energy": "Ba 90%"}, {"frequency_cm-1": 64, "symmetry": "B3u (∥ a)", "relative_intensity": 9, "raman_active": false, "kinetic_energy": "Ba 70%, Te 17%"}, {"frequency_cm-1": 73, "symmetry": "B1g", "relative_intensity": null, "raman_active": true, "kinetic_energy": "O 90%"}, {"frequency_cm-1": 78, "symmetry": "Ag", "relative_intensity": null, "raman_active": true, "kinetic_energy": "Ba 96%"}, {"frequency_cm-1": 102, "symmetry": "B2u (∥ b)", "relative_intensity": 9, "raman_active": false, "kinetic_energy": "Ba 71%, Te 17%"}, {"frequency_cm-1": 103, "symmetry": "B1u (∥ c)", "relative_intensity": 2, "raman_active": false, "kinetic_energy": "Te 76%, O 23%"}, {"frequency_cm-1": 122, "symmetry": "B1g", "relative_intensity": null, "raman_active": true, "kinetic_energy": "Te 46%, O 45%"}, {"frequency_cm-1": 129, "symmetry": "B2g", "relative_intensity": null, "raman_active": true, "kinetic_energy": "O 100%"}, {"frequency_cm-1": 142, "symmetry": "B3g", "relative_intensity": null, "raman_active": true, "kinetic_energy": "Te 76%, O 22%"}, {"frequency_cm-1": 143, "symmetry": "Au", "relative_intensity": null, "raman_active": false, "kinetic_energy": "O 57%, Te 43%"}, {"frequency_cm-1": 155, "symmetry": "Ag", "relative_intensity": null, "raman_active": true, "kinetic_energy": "Te 83%"}, {"frequency_cm-1": 156, "symmetry": "B1u (∥ c)", "relative_intensity": 7, "raman_active": false, "kinetic_energy": "Te 67%, O 32%"}, {"frequency_cm-1": 159, "symmetry": "B3u (∥ a)", "relative_intensity": 46, "raman_active": false, "kinetic_energy": "O 51%, Te 47%"}, {"frequency_cm-1": 185, "symmetry": "B2u (∥ b)", "relative_intensity": 0, "raman_active": false, "kinetic_energy": "Te 82%, O 18%"}, {"frequency_cm-1": 222, "symmetry": "B1g", "relative_intensity": null, "raman_active": true, "kinetic_energy": "O 67%, Te 32%"}, {"frequency_cm-1": 237, "symmetry": "B3u (∥ a)", "relative_intensity": 0, "raman_active": false, "kinetic_energy": "O 86%"}, {"frequency_cm-1": 252, "symmetry": "B2u (∥ b)", "relative_intensity": 0, "raman_active": false, "kinetic_energy": "Te 54%, O 46%"}, {"frequency_cm-1": 254, "symmetry": "B1u (∥ c)", "relative_intensity": 60, "raman_active": false, "kinetic_energy": "O 60%, Te 40%"}, {"frequency_cm-1": 267, "symmetry": "B3g", "relative_intensity": null, "raman_active": true, "kinetic_energy": "O 89%"}, {"frequency_cm-1": 281, "symmetry": "B1g", "relative_intensity": null, "raman_active": true, "kinetic_energy": "O 97%"}, {"frequency_cm-1": 288, "symmetry": "Ag", "relative_intensity": null, "raman_active": true, "kinetic_energy": "O 99%"}, {"frequency_cm-1": 289, "symmetry": "B3u (∥ a)", "relative_intensity": 100, "raman_active": false, "kinetic_energy": "O 77%, Te 22%"}, {"frequency_cm-1": 290, "symmetry": "B1u (∥ c)", "relative_intensity": 14, "raman_active": false, "kinetic_energy": "O 92%"}, {"frequency_cm-1": 304, "symmetry": "Au", "relative_intensity": null, "raman_active": false, "kinetic_energy": "O 54%, Te 46%"}, {"frequency_cm-1": 320, "symmetry": "B3u (∥ a)", "relative_intensity": 4, "raman_active": false, "kinetic_energy": "O 88%"}, {"frequency_cm-1": 326, "symmetry": "B3g", "relative_intensity": null, "raman_active": true, "kinetic_energy": "O 95%"}, {"frequency_cm-1": 369, "symmetry": "B3u (∥ a)", "relative_intensity": 2, "raman_active": false, "kinetic_energy": "O 76%, Te 24%"}, {"frequency_cm-1": 384, "symmetry": "B1g", "relative_intensity": null, "raman_active": true, "kinetic_energy": "O 100%"}, {"frequency_cm-1": 397, "symmetry": "B2u (∥ b)", "relative_intensity": 6, "raman_active": false, "kinetic_energy": "O 58%, Te 41%"}, {"frequency_cm-1": 416, "symmetry": "Au", "relative_intensity": null, "raman_active": false, "kinetic_energy": "O 99%", "motion": "stretches Te–O"}, {"frequency_cm-1": 417, "symmetry": "Ag", "relative_intensity": null, "raman_active": true, "kinetic_energy": "O 99%"}, {"frequency_cm-1": 418, "symmetry": "B2g", "relative_intensity": null, "raman_active": true, "kinetic_energy": "O 100%", "motion": "stretches Te–O"}, {"frequency_cm-1": 418, "symmetry": "B2u (∥ b)", "relative_intensity": 5, "raman_active": false, "kinetic_energy": "O 88%"}, {"frequency_cm-1": 424, "symmetry": "B3g", "relative_intensity": null, "raman_active": true, "kinetic_energy": "O 94%", "motion": "stretches Te–O"}, {"frequency_cm-1": 437, "symmetry": "B1u (∥ c)", "relative_intensity": 59, "raman_active": false, "kinetic_energy": "O 75%, Te 25%", "motion": "stretches Te–O"}, {"frequency_cm-1": 508, "symmetry": "Ag", "relative_intensity": null, "raman_active": true, "kinetic_energy": "O 98%"}, {"frequency_cm-1": 532, "symmetry": "B2u (∥ b)", "relative_intensity": 23, "raman_active": false, "kinetic_energy": "O 76%, Te 24%"}, {"frequency_cm-1": 582, "symmetry": "B1g", "relative_intensity": null, "raman_active": true, "kinetic_energy": "O 99%", "motion": "stretches Te–O"}, {"frequency_cm-1": 584, "symmetry": "B2g", "relative_intensity": null, "raman_active": true, "kinetic_energy": "O 100%", "motion": "stretches Te–O"}, {"frequency_cm-1": 607, "symmetry": "B3g", "relative_intensity": null, "raman_active": true, "kinetic_energy": "O 99%", "motion": "stretches Te–O"}, {"frequency_cm-1": 615, "symmetry": "B3u (∥ a)", "relative_intensity": 50, "raman_active": false, "kinetic_energy": "O 89%", "motion": "stretches Te–O"}, {"frequency_cm-1": 617, "symmetry": "Au", "relative_intensity": null, "raman_active": false, "kinetic_energy": "O 89%", "motion": "stretches Te–O"}, {"frequency_cm-1": 635, "symmetry": "B1u (∥ c)", "relative_intensity": 20, "raman_active": false, "kinetic_energy": "O 89%", "motion": "stretches Te–O"}, {"frequency_cm-1": 683, "symmetry": "B2u (∥ b)", "relative_intensity": 23, "raman_active": false, "kinetic_energy": "O 92%", "motion": "stretches Te–O"}, {"frequency_cm-1": 690, "symmetry": "Ag", "relative_intensity": null, "raman_active": true, "kinetic_energy": "O 99%", "motion": "stretches Te–O"}, {"frequency_cm-1": 731, "symmetry": "B1u (∥ c)", "relative_intensity": 25, "raman_active": false, "kinetic_energy": "O 96%", "motion": "stretches Te–O"}, {"frequency_cm-1": 791, "symmetry": "Ag", "relative_intensity": null, "raman_active": true, "kinetic_energy": "O 91%", "motion": "stretches Te–O"}, {"frequency_cm-1": 795, "symmetry": "B2u (∥ b)", "relative_intensity": 3, "raman_active": false, "kinetic_energy": "O 90%", "motion": "stretches Te–O"}, {"frequency_cm-1": 800, "symmetry": "B3g", "relative_intensity": null, "raman_active": true, "kinetic_energy": "O 99%", "motion": "stretches Te–O"}]}, "ground_state": {"method": "r²SCAN", "program": "dft", "energy_above_hull_meV_per_atom": 0, "magnetic_order": "none"}, "notes_on_the_results": {"notes": ["The Born charges, as means over directions and each element's atoms, are 2.86 for Ba, 5.04 for Te and −2.16 for O."]}, "run_times": {"this_property": ["r²SCAN DFPT Γ-point phonons, permittivity and Born charges with their ground state (18 atoms, 72 k-points, 288-point k-mesh for the field's response in a reduced basis): 11 min on 16 vCPUs (Intel Xeon)."]}}